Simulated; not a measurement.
{"formula": "Cs2BaI4", "space_group": "C2/m", "property": "effective masses", "method": {"name": "r²SCAN+rVV10 without spin–orbit coupling or phonons, as the bare bands' conductivity masses, averaged over each edge's carriers at 300 K", "program": "The DFT code and BoltzTraP2 26.3.1", "known_error": "In our tests against HSE06 with spin–orbit coupling, r²SCAN's mean masses were 8% off for the electrons of 12 semiconductors and 13% off for the holes of nine, which were mostly too light."}, "notes": ["A carrier's mass is the harmonic mean over directions.", "The distance to the next band is the least at one k-point, among the states within 0.1 eV of the edge.", "Spin–orbit coupling on its heavy atoms can change the masses markedly.", "Coordinates of k are in the reciprocal axes of the conventional cell.", "The remaining notes are on the crystal's structure and ground state.", "The gap of a halide in r²SCAN+rVV10 is typically 25 to 35% too narrow, by our tests.", "With spin–orbit coupling a gap in r²SCAN+rVV10 is usually too narrow, so it needn't be nearer the real one than the gap without."], "structure": {"cell": {"a": 14.627, "b": 5.153, "c": 10.377, "beta": 115.28}, "sites": [["Cs", "4i", 0.3488, 0, 0.3321], ["Ba", "2a", 0, 0, 0], ["I", "4i", 0.0711, 0, 0.3581], ["I", "4i", 0.3313, 0, 0.9329]], "relaxed_in": "r²SCAN+rVV10", "starting_structure": "a calculated one from the Alexandria database"}, "values": {"electron_mass_mₑ": 0.65, "electron_masses_by_direction_mₑ": {"along b": 0.42, "at 8° from a": 0.53, "at 8° from the normal to the ab plane": 2.9}, "electron_density_of_states_mass_mₑ": 0.8, "effective_density_of_conduction_states_at_300_K_per_cm3": 1.8e+19, "conduction_bottom_at": "zone-boundary point k = (1, 0, 0)", "distance_to_the_next_conduction_band_eV": 1.18, "hole_mass_mₑ": 1.1, "hole_masses_by_direction_mₑ": {"at 8° from [10−1]": 0.55, "along b": 1.9, "at 13° from [101]": 3.3}, "hole_density_of_states_mass_mₑ": 1.4, "effective_density_of_valence_states_at_300_K_per_cm3": 4.1e+19, "valence_top_at": "Γ", "distance_to_the_next_valence_band_eV": 0.27}, "ground_state": {"method": "r²SCAN+rVV10", "program": "dft", "energy_above_hull_meV_per_atom": 49, "magnetic_order": "none"}, "run_times": {"this_property": ["r²SCAN+rVV10 single point with band energies (7 atoms, 30 k-points, bands at 53 k-points): 17 s on 4 vCPUs (Intel Xeon).", "r²SCAN+rVV10 single point with band energies, 4 runs (7 atoms, 30 k-points): from 15 s (bands at 320 k-points) to 22 s (bands at 231 k-points) on 16 vCPUs (Intel Xeon), summing to 71 s.", "BoltzTraP2, band interpolation and Boltzmann transport (7 atoms, 4 bands, 507 irreducible k-points): 4 s on 4 vCPUs (AMD EPYC).", "Together these used 20 vCPU-minutes."]}}